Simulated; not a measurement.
{"formula": "Ba2GeO4", "space_group": "P2_1/c", "property": "point defect", "of": {"defect": "O vacancy", "site": ["O", "4e", 0.1459, 0.1805, 0.1399]}, "method": {"name": "HSE06 supercell at one k-point, with the atoms held where r²SCAN left them after a search in PBEsol, and corrected for its size", "program": "VASP 6.6.1, with our DFT code for the band gap and the permittivities, and pydefect 0.10.1 for the correction", "known_error": "Seven anion vacancies' levels were 0.5 eV from measured ones on average."}, "notes": ["A charge more negative than −2 would be unusual for this defect, and isn't counted.", "Only the nearest neighbours are listed, so longer bonds may be left out.", "The remaining notes are on the crystal's structure and ground state.", "The gap in r²SCAN is typically 20 to 30% too narrow, by our tests."], "caution": "Some of these results are doubtful; see the notes after them.", "values": {"host_band_gap_eV": 5.83, "stable_charges": null, "transition_levels": [{"charges": "+2/0", "above_valence_band_eV": 2.8, "below_conduction_band_eV": 3.02}, {"charges": "0/-2", "above_valence_band_eV": null, "below_conduction_band_eV": null}]}, "structure": {"cell": {"a": 6.01, "b": 7.61, "c": 11.832, "beta": 118.13}, "sites": [["Ba", "4e", 0.0355, -0.0012, 0.3028], ["Ba", "4e", 0.3192, 0.658, 0.5793], ["Ge", "4e", 0.336, 0.2209, 0.5805], ["O", "4e", 0.1459, 0.1805, 0.1399], ["O", "4e", 0.231, 0.1826, 0.9269], ["O", "4e", 0.299, 0.5074, 0.073], ["O", "4e", 0.3457, 0.7222, 0.3249]], "relaxed_in": "r²SCAN", "starting_structure": "a calculated one from the Alexandria database"}, "ground_state": {"method": "r²SCAN", "program": "our DFT code", "energy_above_hull_meV_per_atom": 0, "magnetic_order": "none"}, "notes_on_the_results": {"notes": ["Charges from +2 to −4 were calculated, in a supercell of 56 atoms whose images lie 9.7 Å apart. There, at one mean-value k-point, away from Γ, VASP relaxed 17 defect structures with PBEsol, and then, with r²SCAN, the best at each charge that the defect held. A relaxation stops, often at its first step in the second functional, once it is predicted to gain under 4 meV more in the first or 8 meV in the second, and that gain is counted. One that runs out of steps may have up to 50 meV left. The size correction (after Kumagai and Oba) uses a static permittivity of 13 to 21 by axis. Of three sites it is on the one that is lowest at a charge of +2, by 0.79 and 0.94 eV in PBEsol. Its other charges were started only there, and on another site its levels may differ. Of the four sites that O has, only three were calculated.", "VASP then ran HSE06 on seven of the defect's structures and on the perfect cell, with the atoms held. Those are the states that were stable in r²SCAN or might become so, and the hybrid hasn't tested any other charge. The valence-band top is the perfect cell's highest level, moved by r²SCAN's step from its k-point to the true top, and the gap of 5.8 eV is HSE06's by our DFT code.", "The study in r²SCAN has these doubts. At a charge of −2, but for the move of the conduction-band bottom to HSE06's, electrons are bound hardly more deeply than in the perfect crystal, if at all, and may lie on the host. So that charge isn't counted. At a charge of −4, but for the move of the conduction-band bottom to HSE06's, electrons are bound hardly more deeply than in the perfect crystal, if at all, and may lie on the host. So that charge isn't counted. Whether a charge more negative than 0 is stable isn't known, since that turns on an energy that this method can't give. The hybrid ran only on its structures, so a level beside a charge of −2 and −4 isn't settled here either.", "As the Fermi level rises through the gap, the defect's charge seems to go from +2 to 0, then −2, then −4. (+2/0) lies 2.80 eV above the valence-band top and 3.02 eV below the conduction-band bottom. It takes more than one electron at once (negative U), and there the charge +1 lies 0.32 eV higher. (0/−2) isn't settled, and came out 4.96 eV above the valence-band top and 0.86 eV below the conduction-band bottom. It takes more than one electron at once (negative U), and there the charge −1 lies 0.77 eV higher. (−2/−4) isn't settled, and came out 5.19 eV above the valence-band top and 0.63 eV below the conduction-band bottom. It takes more than one electron at once (negative U), and there the charge −3 lies 0.58 eV higher.", "Counting from the valence-band top, the study from r²SCAN's energies, in the same gap, has (+2/0) at 2.69 eV; (0/−2) at 4.89 eV; (−2/−4) at 5.13 eV. Not all of that study's levels are settled.", "At a charge of +2, one O atom nearby moves 1.1 Å towards the site, and then has 2 Ge at 1.87 to 1.94 Å and 1 Ba at 2.76 Å, while one other O atom moves 0.7 Å away from the site. At a charge of 0, its nearest Ge (at first 1.77 Å away) moves about 0.3 Å inwards. At a charge of −2, one O atom nearby moves 1.7 Å, and then has 2 Ge at 1.92 to 2.67 Å and 3 Ba at 2.51 to 2.74 Å. At a charge of −4, one O atom nearby moves 1.7 Å, and then has 2 Ge at 1.91 to 2.63 Å and 3 Ba at 2.46 to 2.67 Å, while one other O atom moves 1.6 Å.", "At a charge of −4 the defect has more electrons than its kind usually holds. The extra electrons may be trapped on the host's atoms beside it, and no run shows whether they would be lower if trapped far away.", "HSE06 often makes so wide a gap too narrow, by a few tenths of an eV or, in the widest, by over 2 eV, so levels may lie further from one edge or both than is given, and one just inside the true gap may be missed."]}, "run_times": {"this_property": ["Our DFT code, r²SCAN single point (28 atoms, 24 k-points): 15 s on 4 vCPUs (AMD EPYC).", "Our DFT code, HSE06 single point with band energies (28 atoms, 12 k-points, bands at 1 k-point): 2.2 min on 16 vCPUs (AMD EPYC).", "Our DFT code, r²SCAN single point with band energies (28 atoms, 40 k-points, bands at 4 k-points): 11 s on 16 vCPUs (AMD EPYC).", "Our DFT code, r²SCAN DFPT Γ-point phonons, permittivity and Born charges with their ground state (28 atoms, 24 k-points, further k-points of its own for the field's response): 2.0 min on 16 vCPUs (AMD EPYC).", "pydefect, finite-size charge corrections, 26 runs: 2 to 3 s each on 4 vCPUs, summing to 54 s.", "Its runs, timed or not, include those on the perfect crystal, and the semilocal search for the defect's structures."]}}